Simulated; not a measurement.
{"material": "amorphous Al₅₇Mg₃₃Si₁₀ oxide", "nominal_atomic_percent": {"Al": 23.9, "Mg": 13.84, "O": 58.07, "Si": 4.19}, "how_its_cells_were_made": "The learned potential PET-MAD-S 1.6 cooled 6 melts of about 100 atoms (starting temperature 3200 to 3500 K) at 70 to 77 K/ps, with its pressure corrected to DFT's, to 45% of their starting temperature, and then to 300 K in a few ps. VASP, in r²SCAN+rVV10 without spin, then relaxed each glass's atoms and volume at 0 K. Springs kept the hot anions from pairing. So fast a quench leaves more disorder than a real glass has, and the composition may really crystallise or unmix.", "cell": "Number 4 of 6. One cell's values scatter about the glass's.", "atoms_in_the_cell": {"Al": 24, "Mg": 14, "O": 60, "Si": 5}, "structure": {"method": "A learned potential's quench, last relaxed in r²SCAN+rVV10 by our DFT code.", "cubic_cell_side_angstrom": 10.397, "positions_angstrom": {"Al": [[3.84, 10.23, 10.25], [1.55, 9.24, 4.47], [9.9, 8.75, 0.77], [2.54, 2.1, 9.9], [7.24, 8.61, 9.65], [10.36, 5.83, 1.19], [1.97, 7.79, 9.66], [0.42, 3.05, 8.04], [0.61, 10.36, 8.73], [4.37, 2.86, 2.06], [9.56, 6.5, 9.17], [5.89, 8.64, 7.36], [4.15, 7.74, 4.89], [3.39, 8.05, 2.1], [5.96, 8.89, 2.29], [8.37, 4.1, 2.91], [5.19, 3.85, 10.19], [3.24, 8.8, 7.37], [8.09, 0.83, 8.44], [9.16, 5.4, 6.37], [0.88, 7.45, 6.43], [8.43, 3.61, 10.16], [2.24, 0.72, 2.42], [5.11, 0.51, 3.89]], "Mg": [[6.91, 0.95, 0.98], [10.29, 1.69, 4.59], [2.64, 5.27, 2.99], [3.46, 3.73, 7.63], [0.5, 3.59, 2.66], [8.31, 9.97, 3.23], [7.56, 1.88, 5.2], [4.94, 1.36, 6.98], [8.92, 9.42, 6.2], [4.8, 6.71, 9.91], [4.98, 5.56, 6.48], [9.93, 1.44, 0.9], [9.89, 6.92, 3.75], [2.4, 4.98, 10.19]], "O": [[1.66, 3.93, 4.2], [7.64, 4.76, 6.9], [9.34, 10.14, 1.61], [0.83, 9.15, 10.02], [1.85, 7.64, 7.86], [6.97, 9.87, 8.4], [3.15, 2.06, 6.59], [3.46, 8.84, 9.22], [5.38, 3.61, 7.08], [1.65, 0.55, 4.89], [8.82, 0.41, 4.87], [1.42, 4.82, 1.48], [0.77, 1.69, 2.58], [2.08, 9.36, 2.8], [4.06, 1.32, 9.2], [0.79, 6.39, 9.89], [7.45, 8.19, 3.45], [3.12, 7.03, 3.55], [10.32, 7.49, 1.89], [7.19, 8.36, 6.1], [2.54, 0.74, 0.69], [8.47, 6.36, 5.01], [4.18, 4.96, 9.07], [0.72, 1.55, 9.49], [9.72, 5.21, 2.8], [4.43, 4.52, 2.78], [4.37, 9.39, 1.35], [6.83, 9.28, 0.76], [8.88, 8.01, 9.85], [3.81, 1.47, 3.01], [2.98, 5.02, 6.24], [8.83, 3.07, 4.26], [4.52, 7.47, 6.76], [0.29, 4.35, 6.58], [1.9, 10.25, 7.48], [3.01, 7.05, 0.6], [5.7, 5.32, 0.65], [2.58, 8.45, 5.62], [1.95, 3.51, 8.82], [4.65, 9.86, 7.02], [3.44, 3.31, 0.58], [0.51, 1.9, 6.66], [6.79, 3.71, 9.28], [8.96, 5.38, 0.05], [6.5, 0.28, 2.8], [6.96, 5.04, 2.94], [9.48, 10.28, 7.89], [6.17, 7.53, 8.81], [5.7, 6.57, 4.82], [5.72, 1.44, 5.18], [0.87, 6.22, 5.15], [4.8, 9.14, 3.95], [9.74, 6.75, 7.41], [8.9, 3.13, 1.46], [9.34, 3.58, 8.68], [5.79, 2.59, 1.07], [0.05, 8.56, 5.2], [5.29, 7.18, 2.17], [7.43, 2.03, 7.28], [8.23, 1.53, 10.02]], "Si": [[6.9, 3.56, 7.65], [5.64, 5.57, 2.24], [1.91, 1.11, 6.41], [7.15, 7.32, 4.81], [1.54, 4.78, 5.56]]}}, "density": {"method": "The volume that VASP's r²SCAN+rVV10 gave after the learned potential's quench.", "known_error": "It was 4% from the measured density (root mean square) in 45 oxide glasses and dense films.", "g_per_cm3": 3.08}, "thermal_conductivity": {"method": "Calculated by the harmonic theory of Allen and Feldman, in r²SCAN+rVV10 without spin, by our plane-wave PAW DFT code. That relaxed the cell's atoms again at its volume, to 0.003 eV/Å, and found its force constants by perturbation theory, at 500 eV and Γ. They were interpolated to 4×4×4 wavevectors, with the long-ranged forces of the Born charges. A mode's diffusivity sums its couplings to the others by the heat flux, and we gave that sum's delta function a Gaussian's standard deviation of 1.4 meV, which is four spacings of the lower half of the modes. The modes have Bose–Einstein statistics, and the structure is frozen at every temperature. Anharmonicity, the long free paths of sound waves, any electrons' heat and a film's interfaces are left out.", "known_error": "It usually reads low, and it failed its check on films. For about 55 bulk oxide glasses at room temperature, it gave a median 0.8 of the measured value, and 0.65 to 1.1 for eight in ten. About a quarter of those were measured as diffusivities, which we multiplied by our own heat capacities. For 19 oxide and nitride films the median was 0.8 too, but that range was 0.5 to 1.6, and it predicted the changes between one laboratory's films no better than assuming none. In–Zn and In–Ga–Zn oxides read 0.45 to 0.75, and no oxide of Hf or Zr could be checked. Other temperatures are nearly unchecked, and the cold values can be much lower still, as Si₃N₄'s was at 100 K.", "at_300_k_w_per_m_k": 1.41, "along_x_y_and_z_at_300_k_w_per_m_k": [1.41, 1.37, 1.44], "by_temperature_w_per_m_k": {"100 K": 0.56, "150 K": 0.878, "200 K": 1.11, "250 K": 1.28, "300 K": 1.41, "400 K": 1.56, "500 K": 1.65, "600 K": 1.7}}, "dielectric_response": {"method": "Perturbation theory in r²SCAN+rVV10 by our DFT code, on a shifted 2×2×2 mesh, with the ions' part from the harmonic modes at Γ. One soft mode can dominate that part in a cell.", "known_error": "These weren't themselves checked against measurements. In 356 oxide cells both constants were a median 2% above those of a method in VASP, whose static constant erred by about 25% against measured oxides. That one was 1.6 to 1.8 times too high for five of nine films with much La or Zr, and only 0.4 to 0.6 of the four highest measured constants, those of Nb₂O₅, SrTa₂O₆, LaLuO₃ and a bismuth borate.", "electronic_dielectric_constant": 2.8, "static_dielectric_constant": 8.77, "mean_born_charges_e": {"Al": 2.71, "Mg": 2.02, "O": -1.82, "Si": 3.11}}, "run_times": ["r²SCAN+rVV10 relaxation, perturbation theory with a field and Allen–Feldman sums in our DFT code (103 atoms): 388 s on 16 vCPUs (AMD EPYC)."]}